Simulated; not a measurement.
{"formula": "WNi5Rh6", "space_group": "C2/m", "property": "relaxed structure and formation energy", "method": {"name": "r²SCAN", "program": "dft", "known_error": "On magnetic metals in our tests, it missed measured formation enthalpies by 0.08 eV per atom and volumes by 2% on average. Its competing phases and elements may have used any of our builds. Put on one zero, their energies agreed within 0.13 meV per atom in nine of ten, but about one magnetic run in fifty ended in another state."}, "notes": ["A learned potential took the relaxation's first steps, and DFT finished it. No distortion of lower symmetry was looked for, except any that an order of spins or orbitals brings, so the crystal may be unstable against one.", "The values with spin–orbit coupling rest on a further run, with no atom moved and the spins started along c. All the others leave it out.", "The hull is built from a list of measured and predicted phases of these elements, in the same method. Most of those were relaxed by a learned potential and then loosely by DFT, which in a few left the potential's cell as it was.", "In our tests the cohesive energies of 22 transition metals missed by 0.4 eV per atom on average, and a compound carries its elements' errors in proportion.", "The states at the Fermi level are averaged over about 0.1 eV.", "A label such as Ni1 counts that element's sites, in the structure's order.", "The formation energy is relative to bcc W, ferromagnetic fcc Ni and fcc Rh.", "Our list of phases has no other structure of this formula, so none was compared.", "r²SCAN can give a metal moments that are too large, or that the real one lacks, and can choose the wrong order."], "values": {"formation_energy_eV_per_atom": -0.025, "energy_above_hull_meV_per_atom": 79, "cohesive_energy_eV_per_atom": 5.35, "band_gap_eV": 0.0, "states_at_fermi_level_per_eV_per_atom": 1.08, "unenhanced_sommerfeld_coefficient_mJ_per_K2_per_mol_of_atoms": 2.54, "density_g_per_cm3": 11.88, "volume_Å3_per_atom": 12.75, "magnetic_order": "ferromagnetic", "kind_of_order_is_decided_in_this_method": true, "net_moment_μB_per_formula_unit": 6.36, "formation_energy_with_spin_orbit_eV_per_atom": -0.023, "band_gap_with_spin_orbit_eV": 0.0, "states_at_fermi_level_with_spin_orbit_per_eV_per_atom": 1.07, "dimensions_of_bonding": 3, "is_polar": false, "nearest_neighbours_Å": {"Ni–Rh": 2.59, "W–Rh": 2.6}, "neighbours": {"W": "8 Rh (4 at 2.60 and 4 at 2.62 Å) and 4 Ni at 2.67 Å [cuboctahedron]", "Ni1": "8 Rh at 2.59 Å, 2 W at 2.67 Å and 2 Ni at 2.68 Å [cuboctahedron]", "Ni2": "8 Rh (4 at 2.59 and 4 at 2.62 Å), 3 Ni (1 at 2.65 and 2 at 2.67 Å) and 1 W at 2.67 Å [cuboctahedron]", "Ni3": "8 Rh (4 at 2.59, 2 at 2.60 and 2 at 2.61 Å) and 4 Ni (1 at 2.65, 2 at 2.67 and 1 at 2.68 Å) [cuboctahedron]", "Rh1": "6 Ni at 2.59 Å, 2 W at 2.62 Å and 4 Rh (1 at 2.62, 2 at 2.68 and 1 at 2.72 Å) [cuboctahedron]", "Rh2": "7 Ni at 2.59 to 2.62 Å, 1 W at 2.60 Å and 4 Rh at 2.64 to 2.69 Å [cuboctahedron]"}, "lowest_mixture_of_other_formulas": [{"formula": "Ni", "share_of_atoms": 0.417}, {"formula": "WRh5", "space_group": "Cmmm", "share_of_atoms": 0.333, "formation_energy_eV_per_atom": -0.202, "structure_is_from": "Alexandria"}, {"formula": "WRh8", "space_group": "I4/mmm", "share_of_atoms": 0.25, "formation_energy_eV_per_atom": -0.15, "structure_is_from": "Alexandria"}], "energy_above_that_mixture_meV_per_atom": 79}, "structure": {"cell": {"a": 12.848, "b": 5.334, "c": 4.47, "beta": 92.87}, "sites": [["W", "2a", 0, 0, 0], ["Ni", "2b", 0, 0.5, 0], ["Ni", "4i", 0.1651, 0, 0.6586], ["Ni", "4i", 0.3327, 0, 0.3356], ["Rh", "4h", 0, 0.2546, 0.5], ["Rh", "8j", 0.1667, 0.252, 0.1622]], "relaxed_in": "r²SCAN", "before_relaxation": {"source": "a calculated one from the Alexandria database", "space_group": "C2/m", "cell": {"a": 12.958, "b": 5.376, "c": 4.513, "beta": 92.81}, "sites": [["W", "2a", 0, 0, 0], ["Ni", "2b", 0, 0.5, 0], ["Ni", "4i", 0.1633, 0, 0.6638], ["Ni", "4i", 0.3328, 0, 0.3341], ["Rh", "4h", 0, 0.2551, 0.5], ["Rh", "8j", 0.1673, 0.2518, 0.1645]]}}, "run_times": {"relaxation_and_ground_state": ["The learned potential PET-OMat, first guess at the structure, which DFT may not use (12 atoms): 9 s on 4 vCPUs (AMD EPYC).", "r²SCAN single point, 2 runs (12 atoms): 23 s (216 k-points, light settings) and 24 s (60 k-points, spin-polarised) on 4 vCPUs (Intel Xeon).", "r²SCAN single point, 36 runs (spin-polarised): from 7 s (12 atoms, 216 k-points, light settings) to 63 s (24 atoms, 120 k-points, light settings) on 16 vCPUs, summing to 19 min.", "r²SCAN relaxation, 3 runs (12 atoms, spin-polarised): from 19 s (240 k-points, 5 steps) to 50 s (540 k-points, 4 steps) on 16 vCPUs (Intel Xeon), summing to 1.8 min.", "r²SCAN single point with band energies (12 atoms, 540 k-points, bands at 396 k-points, spin-polarised): 2.4 min on 16 vCPUs (Intel Xeon).", "r²SCAN single point with density of states (12 atoms, 135 k-points, 1,080-point k-mesh for the density of states, spin-polarised): 62 s on 16 vCPUs (Intel Xeon).", "r²SCAN+SOC single point with density of states (12 atoms, 135 k-points, 1,080-point k-mesh for the density of states): 2.8 min on 16 vCPUs (Intel Xeon).", "Together these used 7.3 vCPU-hours."]}}